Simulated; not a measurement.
{"formula": "PbRhIO6", "space_group": "P312", "property": "relaxed structure and formation energy", "method": {"name": "r²SCAN", "program": "dft", "known_error": "On oxides and halides in our tests, it missed measured formation enthalpies by 0.07 eV per atom and volumes by 1% on average. Its competing phases and elements may have used any of our builds. Put on one zero, their energies agreed within 0.13 meV per atom in nine of ten, but about one magnetic run in fifty ended in another state."}, "notes": ["A learned potential took the relaxation's first steps, and DFT finished it. No distortion of lower symmetry was looked for, except any that an order of spins or orbitals brings, so the crystal may be unstable against one.", "The values with spin–orbit coupling rest on a further run, with no atom moved. All the others leave it out. In our tests on four compounds of Pb, formation energies lay 0.12 eV per atom below measured enthalpies on average without the coupling, and 0.03 below with it.", "The hull is built from a list of measured and predicted phases of these elements, in the same method. Most of those were relaxed by a learned potential and then loosely by DFT, which in a few left the potential's cell as it was.", "In our tests the cohesive energies of 22 transition metals missed by 0.4 eV per atom on average, and a compound carries its elements' errors in proportion.", "Without spin–orbit coupling, which lowers free atoms of Tl, Pb, Bi and Po, the cohesive energy is too high.", "The formation energy is relative to fcc Pb, fcc Rh, solid I₂ and O₂ molecules.", "Our list of phases has no other structure of this formula, so none was compared.", "In our tests on compounds of Rh, Ir, Pd, Pt or Au with oxygen or a halogen, the gap in r²SCAN was typically 30 to 50% narrower than HSE06's, which may itself be too wide.", "With spin–orbit coupling a gap in r²SCAN is usually too narrow, so it needn't be nearer the real one than the gap without."], "values": {"formation_energy_eV_per_atom": -0.766, "energy_above_hull_meV_per_atom": 35, "cohesive_energy_eV_per_atom": 3.72, "band_gap_eV": 1.28, "gap_is_direct": false, "least_direct_gap_eV": 1.67, "density_g_per_cm3": 6.92, "volume_Å3_per_atom": 14.21, "magnetic_order": "none", "formation_energy_with_spin_orbit_eV_per_atom": -0.718, "band_gap_with_spin_orbit_eV": 0.97, "least_direct_gap_with_spin_orbit_eV": 1.37, "dimensions_of_bonding": 3, "is_polar": false, "nearest_neighbours_Å": {"I–O": 1.92, "Rh–O": 2.03, "Pb–O": 2.53}, "neighbours": {"Pb": "6 O at 2.53 Å [PbO₆ octahedron, angles 83 to 99°]", "Rh": "6 O at 2.03 Å [RhO₆ octahedron, angles 78 to 94°]", "I": "6 O at 1.92 Å [IO₆ octahedron, angles 83 to 94°]", "O": "1 I at 1.92 Å, 1 Rh at 2.03 Å (I–O–Rh 100°) and 1 Pb at 2.53 Å"}, "lowest_mixture_of_other_formulas": [{"formula": "Pb(IO3)2", "space_group": "Pbcn", "share_of_atoms": 0.5, "formation_energy_eV_per_atom": -0.604, "structure_is_from": "the Materials Project"}, {"formula": "Pb2Rh2O7", "space_group": "Fd-3m", "share_of_atoms": 0.306, "formation_energy_eV_per_atom": -1.11, "structure_is_by_analogy": true}, {"formula": "RhO2", "space_group": "P4_2/mnm", "share_of_atoms": 0.167, "formation_energy_eV_per_atom": -0.956, "structure_is_from": "the Materials Project"}, {"formula": "O2", "space_group": "C2/m", "share_of_atoms": 0.028, "formation_energy_eV_per_atom": -0.028, "structure_is_from": "the Materials Project"}], "energy_above_that_mixture_meV_per_atom": 35}, "structure": {"cell": {"a": 5.224, "c": 5.411}, "sites": [["Pb", "1a", 0, 0, 0], ["Rh", "1d", "1/3", "2/3", 0.5], ["I", "1f", "2/3", "1/3", 0.5], ["O", "6l", 0.3778, 0.0153, 0.6987]], "relaxed_in": "r²SCAN", "before_relaxation": {"source": "a calculated one from the Alexandria database", "space_group": "P312", "cell": {"a": 5.306, "c": 5.434}, "sites": [["Pb", "1a", 0, 0, 0], ["Rh", "1d", "1/3", "2/3", 0.5], ["I", "1f", "2/3", "1/3", 0.5], ["O", "6l", 0.3763, 0.0107, 0.7014]]}}, "notes_on_the_results": {"notes": ["Through its 6 O, Pb shares corners with 6 Rh and 6 I. Through its 6 O, Rh shares edges with 3 I, and corners with 6 Pb. Through its 6 O, I shares edges with 3 Rh, and corners with 6 Pb.", "No moments survive from a start with parallel spins.", "The band gap is indirect, from a point near k = (0.34, 0.31, 0.14) to a point near k = (0.66, −0.33, 0.31). The least direct gap lies at a point near k = (0.62, −0.29, 0.31). Here k is in the reciprocal axes of the conventional cell."]}, "run_times": {"relaxation_and_ground_state": ["The learned potential PET-MAD, first guess at the structure, which DFT may not use (9 atoms): 15 s on 4 vCPUs (Intel Xeon).", "r²SCAN single point, 3 runs (9 atoms): from 7 s (4×4×4 k-mesh) to 13 s (81 k-points, spin-polarised) on 4 vCPUs (Intel Xeon), summing to 30 s.", "r²SCAN relaxation (9 atoms, 81 k-points, 6 steps): 15 s on 4 vCPUs (Intel Xeon).", "r²SCAN single point with band energies, 4 runs (9 atoms, 81 k-points): from 9 s (bands at 21 k-points) to 17 s (bands at 63 k-points) on 4 vCPUs (Intel Xeon), summing to 50 s.", "r²SCAN+SOC single point with band energies (9 atoms, 4×4×4 k-mesh, bands at 13 k-points): 15 s on 4 vCPUs (Intel Xeon).", "r²SCAN+SOC single point with band energies (9 atoms, 4×4×4 k-mesh, with a search for the band edges over many further k-points): 8 s on 16 vCPUs (Intel Xeon).", "Together these used 10 vCPU-minutes."]}}